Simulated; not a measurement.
{"formula": "HfIrIn", "space_group": "P-62m", "property": "Mössbauer parameters", "of": {"nucleus": "193Ir"}, "method": {"name": "r²SCAN", "program": "dft", "known_error": "These runs use the DFT code's usual PAW data, as the ground state did."}, "notes": ["The hyperfine field rests on the calculated magnetic order, leaves out its orbital and dipolar parts, which can be as large, and isn't given as a value. It has hardly been tested at this nucleus, and may be several times off.", "Spin–orbit coupling is left out, which can move the gradients at and beside Hf, Ir and In. In our tests it moved some heavy elements' by next to nothing, and Bi's in Bi₂Se₃ by over half.", "The gradients are those of the magnetic state, whose order, uneven filling of the orbitals or slight distortion can give a site a gradient or an asymmetry that the structure's symmetry forbids."], "caution": "The crystal's structure or ground state is in some doubt; see the notes after the results.", "structure": {"cell": {"a": 7.668, "c": 3.272}, "sites": [["Hf", "3f", 0.3883, 0, 0], ["Ir", "1a", 0, 0, 0], ["Ir", "2d", "1/3", "2/3", 0.5], ["In", "3g", 0.7201, 0, 0.5]], "relaxed_in": "r²SCAN", "starting_structure": "a guess, made by putting other elements into a known structure and scaling its cell"}, "values": {"sites": {"Ir1": {"isomer_shift_mm_per_s": -0.33, "quadrupole_splitting_mm_per_s": 5.86, "Vzz_1e21_V_per_m2": 38.0, "asymmetry": 0, "Vzz_axis": "along c", "contact_hyperfine_field_T": null}, "Ir2": {"isomer_shift_mm_per_s": 0.73, "quadrupole_splitting_mm_per_s": 5.66, "Vzz_1e21_V_per_m2": 36.7, "asymmetry": 0, "Vzz_axis": "along c", "contact_hyperfine_field_T": null}}, "mean_isomer_shift_mm_per_s": 0.38}, "ground_state": {"method": "r²SCAN", "program": "dft", "energy_above_hull_meV_per_atom": 38, "magnetic_order": "ferromagnetic", "kind_of_order_is_decided_in_this_method": false}, "notes_on_the_results": {"notes": ["The parameters are for atoms at rest. Velocities are for the γ ray of 73 keV. The splitting has the sign of eQVzz, for the ground level's tabulated quadrupole moment Q of +751 mb (Stone, IAEA, INDC(NDS)-0833, 2021). A site's number counts its element's sites in the structure's order.", "At Ir1 the calculation gives a contact hyperfine field of +38.8 T, counted as positive along the crystal's net spin moment.", "At Ir2 the calculation gives a contact hyperfine field of +1.8 T, counted as positive along the crystal's net spin moment.", "By Löwdin's projections in the DFT code, Ir1's d orbitals hold 8.11 electrons, and dxy + dx²−y² − (dxz + dyz)/2 − dz² is +0.08, with z along the axis of Vzz; Ir2's d orbitals hold 7.99 electrons, and dxy + dx²−y² − (dxz + dyz)/2 − dz² is +0.10, with z along the axis of Vzz. These counts move charge from anions to cations, so they compare only between sites with like neighbours, and to about 0.03 electron. A positive imbalance makes Vzz more positive, but uneven p orbitals, which aren't counted, often outweigh it.", "The isomer shift is against Ir metal, from the density at the nucleus by a straight line that is fitted to the measured shifts of 7 sites. So few sites make the known error itself unsure, and five of them are complex ions, which we calculated in salts of our own choice.", "The remaining notes are on the crystal's structure and ground state.", "The crystal's relaxation moved far from the starting structure.", "The magnetic order is undecided, since the lowest states are too close to rank with confidence. DFT often gives a metal weak moments that the real one lacks, so this one's may not be real.", "Spin–orbit coupling takes the ground state's density of states at the Fermi level from 0.31 to 0.23 per eV per atom.", "Spin–orbit coupling takes the ground state's largest spin moment from 0.20 to 0.11 μB."]}, "run_times": {"this_property": ["r²SCAN single point with electric field gradients (9 atoms, 3,025 k-points, spin-polarised): 2.5 min on 16 vCPUs (Intel Xeon).", "r²SCAN single point with electric field gradients on a coarser k-mesh as a check (9 atoms, 1,539 k-points, spin-polarised): 8.7 min on 4 vCPUs (Intel Xeon).", "r²SCAN single point (9 atoms, 720 k-points, spin-polarised): 3.7 min on 4 vCPUs (Intel Xeon).", "Together these used 89 vCPU-minutes."]}}